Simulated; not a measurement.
{"series": "Crystals in F-43m with 1+1 Li, 1 Rh and 1 X in the primitive cell: Hall coefficients", "what_changes": "the element X, and at times its site or the structure's type", "about": "These values are gathered from the members' own records, and the series may have further members that aren't given here. A pair of members is compared in the methods that have both. The methods disagree on it if two put it in opposite orders, each by more than any stated margin, and it's otherwise too close to tell if one is within that margin. Signs are counted likewise. A percentage is null where the mean size is within the margin. Agreement between methods doesn't show that they're right.", "quantities": [{"quantity": "the mean weak-field Hall coefficient at 295 K, for equal mean free paths, in 1e-10 m³/C", "methods_and_checks": ["Plane-wave PAW DFT, on perfect crystals at zero pressure, some of which may really be disordered, or stable only at another pressure or temperature. The main method is r²SCAN. Every method takes the main one's 0 K lattice. The transport is semiclassical, and the scattering isn't calculated: all states are assumed to have equal paths. The mean is a third of the Hall tensor's trace, and is negative for electrons. Our Hall coefficients missed their lab check, which was fixed beforehand for equal paths. In 15 nonmagnetic compounds at room temperature, two of them silicides and none an aluminide, the main method's differed from the measured ones by a median 59%, with one sign wrong, and 5 of 14 elements' signs were wrong too. For equal times the compounds' differed by 57%, with no sign wrong. With the phonons' own scattering they differed by 39%, with no sign wrong, in the 14 that gave a value. Most of the measurements are of films or were read off figures, and three doubtful ones were left out. Other studies of three of our worst misses, which we looked for only afterwards, differ from those used by up to tenfold and lie nearer to ours, so these figures may overstate our errors up to twofold."], "members": [{"member": "Li2RhAl (F-43m)", "note": "In HSE06 the program warned of a possible lower state, with a gap or unpaired spins, though true metals can get that warning too. None was searched for. The mean Hall coefficient's sign depends on the scattering: r²SCAN's for equal paths is the opposite of that for equal times and the phonons' own scattering in r²SCAN, PBEsol and RPBE, and so may be wrong. In r²SCAN its bands' parts of the mean Hall coefficient for equal paths nearly cancel, so unequal scattering could change even its sign.", "r²SCAN": -0.237, "PBEsol": -0.244, "LAK": -0.21, "HSE06": -0.194, "r²SCAN with spin–orbit coupling": -0.234}, {"member": "Li2RhGa (F-43m)", "note": "In HSE06 the program warned of a possible lower state, with a gap or unpaired spins, though true metals can get that warning too. None was searched for. The mean Hall coefficient's sign depends on the scattering: r²SCAN's for equal paths is the opposite of that for equal times and the phonons' own scattering in r²SCAN, PBEsol and RPBE, and so may be wrong. In r²SCAN its bands' parts of the mean Hall coefficient for equal paths nearly cancel, so unequal scattering could change even its sign.", "r²SCAN": -0.294, "PBEsol": -0.299, "LAK": -0.265, "HSE06": -0.255, "r²SCAN with spin–orbit coupling": -0.294}, {"member": "Li2RhIn (F-43m)", "note": "In HSE06 the program warned of a possible lower state, with a gap or unpaired spins, though true metals can get that warning too. None was searched for. The mean Hall coefficient's sign depends on the scattering: r²SCAN's for equal paths is the opposite of that for equal times and the phonons' own scattering in r²SCAN, PBEsol and RPBE, and so may be wrong. In r²SCAN its bands' parts of the mean Hall coefficient for equal paths nearly cancel, so unequal scattering could change even its sign.", "r²SCAN": -0.366, "PBEsol": -0.377, "LAK": -0.333, "HSE06": -0.314, "r²SCAN with spin–orbit coupling": -0.365}], "agreement": {"margin": 0.05, "all methods": {"on_each_member's_sign": {"agree": 3, "disagree": 0}, "on_each_pair's_order": {"agree": 3, "disagree": 0}}, "PBEsol against r²SCAN": {"on_each_member's_sign": {"agree": 3, "disagree": 0}, "on_each_pair's_order": {"agree": 3, "disagree": 0}, "mean_difference": -0.00767, "mean_absolute_difference_as_percent_of_the_mean_size": 2.6, "mean_absolute_difference_in_changes_between_members_as_percent_of_their_mean_size": 4.7}, "LAK against r²SCAN": {"on_each_member's_sign": {"agree": 3, "disagree": 0}, "on_each_pair's_order": {"agree": 3, "disagree": 0}, "mean_difference": 0.0297, "mean_absolute_difference_as_percent_of_the_mean_size": 9.9, "mean_absolute_difference_in_changes_between_members_as_percent_of_their_mean_size": 4.7}, "HSE06 against r²SCAN": {"on_each_member's_sign": {"agree": 3, "disagree": 0}, "on_each_pair's_order": {"agree": 3, "disagree": 0}, "mean_difference": 0.0447, "mean_absolute_difference_as_percent_of_the_mean_size": 14.9, "mean_absolute_difference_in_changes_between_members_as_percent_of_their_mean_size": 10.1}, "r²SCAN with spin–orbit coupling against r²SCAN": {"on_each_member's_sign": {"agree": 3, "disagree": 0}, "on_each_pair's_order": {"agree": 3, "disagree": 0}, "mean_difference": 0.00133, "mean_absolute_difference_as_percent_of_the_mean_size": 0.4, "mean_absolute_difference_in_changes_between_members_as_percent_of_their_mean_size": 2.3}}}, {"quantity": "the mean weak-field Hall coefficient at 295 K, for equal relaxation times, in 1e-10 m³/C", "methods_and_checks": ["Plane-wave PAW DFT, on perfect crystals at zero pressure, some of which may really be disordered, or stable only at another pressure or temperature. The main method is r²SCAN. Every method takes the main one's 0 K lattice. The transport is semiclassical, and the scattering isn't calculated: all states are assumed to have equal times. The mean is a third of the Hall tensor's trace, and is negative for electrons. Our Hall coefficients missed their lab check, which was fixed beforehand for equal paths. In 15 nonmagnetic compounds at room temperature, two of them silicides and none an aluminide, the main method's differed from the measured ones by a median 59%, with one sign wrong, and 5 of 14 elements' signs were wrong too. For equal times the compounds' differed by 57%, with no sign wrong. With the phonons' own scattering they differed by 39%, with no sign wrong, in the 14 that gave a value. Most of the measurements are of films or were read off figures, and three doubtful ones were left out. Other studies of three of our worst misses, which we looked for only afterwards, differ from those used by up to tenfold and lie nearer to ours, so these figures may overstate our errors up to twofold."], "members": [{"member": "Li2RhAl (F-43m)", "note": "In HSE06 the program warned of a possible lower state, with a gap or unpaired spins, though true metals can get that warning too. None was searched for. The mean Hall coefficient's sign depends on the scattering: r²SCAN's for equal paths is the opposite of that for equal times and the phonons' own scattering in r²SCAN, PBEsol and RPBE, and so may be wrong. In r²SCAN its bands' parts of the mean Hall coefficient for equal paths nearly cancel, so unequal scattering could change even its sign.", "r²SCAN": 0.145, "PBEsol": 0.129, "LAK": 0.028, "HSE06": 0.1, "r²SCAN with spin–orbit coupling": 0.128}, {"member": "Li2RhGa (F-43m)", "note": "In HSE06 the program warned of a possible lower state, with a gap or unpaired spins, though true metals can get that warning too. None was searched for. The mean Hall coefficient's sign depends on the scattering: r²SCAN's for equal paths is the opposite of that for equal times and the phonons' own scattering in r²SCAN, PBEsol and RPBE, and so may be wrong. In r²SCAN its bands' parts of the mean Hall coefficient for equal paths nearly cancel, so unequal scattering could change even its sign.", "r²SCAN": 0.206, "PBEsol": 0.183, "LAK": 0.139, "HSE06": 0.2, "r²SCAN with spin–orbit coupling": 0.189}, {"member": "Li2RhIn (F-43m)", "note": "In HSE06 the program warned of a possible lower state, with a gap or unpaired spins, though true metals can get that warning too. None was searched for. The mean Hall coefficient's sign depends on the scattering: r²SCAN's for equal paths is the opposite of that for equal times and the phonons' own scattering in r²SCAN, PBEsol and RPBE, and so may be wrong. In r²SCAN its bands' parts of the mean Hall coefficient for equal paths nearly cancel, so unequal scattering could change even its sign.", "r²SCAN": 0.429, "PBEsol": 0.403, "LAK": 0.326, "HSE06": 0.426, "r²SCAN with spin–orbit coupling": 0.412}], "agreement": {"margin": 0.05, "all methods": {"on_each_member's_sign": {"agree": 2, "disagree": 0, "too_close_to_tell": 1}, "on_each_pair's_order": {"agree": 3, "disagree": 0}}, "PBEsol against r²SCAN": {"on_each_member's_sign": {"agree": 3, "disagree": 0}, "on_each_pair's_order": {"agree": 3, "disagree": 0}, "mean_difference": -0.0217, "mean_absolute_difference_as_percent_of_the_mean_size": 8.3, "mean_absolute_difference_in_changes_between_members_as_percent_of_their_mean_size": 3.5}, "LAK against r²SCAN": {"on_each_member's_sign": {"agree": 2, "disagree": 0, "too_close_to_tell": 1}, "on_each_pair's_order": {"agree": 3, "disagree": 0}, "mean_difference": -0.0957, "mean_absolute_difference_as_percent_of_the_mean_size": 36.8, "mean_absolute_difference_in_changes_between_members_as_percent_of_their_mean_size": 17.6}, "HSE06 against r²SCAN": {"on_each_member's_sign": {"agree": 3, "disagree": 0}, "on_each_pair's_order": {"agree": 3, "disagree": 0}, "mean_difference": -0.018, "mean_absolute_difference_as_percent_of_the_mean_size": 6.9, "mean_absolute_difference_in_changes_between_members_as_percent_of_their_mean_size": 14.8}, "r²SCAN with spin–orbit coupling against r²SCAN": {"on_each_member's_sign": {"agree": 3, "disagree": 0}, "on_each_pair's_order": {"agree": 3, "disagree": 0}, "mean_difference": -0.017, "mean_absolute_difference_as_percent_of_the_mean_size": 6.5, "mean_absolute_difference_in_changes_between_members_as_percent_of_their_mean_size": 0.0}}}, {"quantity": "the mean weak-field Hall coefficient at 295 K, for the phonons' own scattering, in 1e-10 m³/C", "methods_and_checks": ["Plane-wave PAW DFT, on perfect crystals at zero pressure, some of which may really be disordered, or stable only at another pressure or temperature. The main method is r²SCAN. The linearised Boltzmann equation was solved at 295 K, at each functional's own 0 K lattice and without spin–orbit coupling, with harmonic phonons and their couplings from density-functional perturbation theory. It leaves out thermal expansion, anharmonicity, defects and all other scattering. The mean is a third of the Hall tensor's trace, and is negative for electrons. Our Hall coefficients missed their lab check, which was fixed beforehand for equal paths. In 15 nonmagnetic compounds at room temperature, two of them silicides and none an aluminide, the main method's differed from the measured ones by a median 59%, with one sign wrong, and 5 of 14 elements' signs were wrong too. For equal times the compounds' differed by 57%, with no sign wrong. With the phonons' own scattering they differed by 39%, with no sign wrong, in the 14 that gave a value. Most of the measurements are of films or were read off figures, and three doubtful ones were left out. Other studies of three of our worst misses, which we looked for only afterwards, differ from those used by up to tenfold and lie nearer to ours, so these figures may overstate our errors up to twofold."], "members": [{"member": "Li2RhAl (F-43m)", "note": "In HSE06 the program warned of a possible lower state, with a gap or unpaired spins, though true metals can get that warning too. None was searched for.", "r²SCAN": 0.411, "PBEsol": 0.361, "RPBE": 0.476}, {"member": "Li2RhGa (F-43m)", "note": "In HSE06 the program warned of a possible lower state, with a gap or unpaired spins, though true metals can get that warning too. None was searched for.", "r²SCAN": 0.402, "PBEsol": 0.33, "RPBE": 0.515}, {"member": "Li2RhIn (F-43m)", "note": "In HSE06 the program warned of a possible lower state, with a gap or unpaired spins, though true metals can get that warning too. None was searched for.", "r²SCAN": 0.8, "PBEsol": 0.707, "RPBE": 0.902}], "agreement": {"margin": 0.05, "all methods": {"on_each_member's_sign": {"agree": 3, "disagree": 0}, "on_each_pair's_order": {"agree": 2, "disagree": 0, "too_close_to_tell": 1}}, "PBEsol against r²SCAN": {"on_each_member's_sign": {"agree": 3, "disagree": 0}, "on_each_pair's_order": {"agree": 2, "disagree": 0, "too_close_to_tell": 1}, "mean_difference": -0.0717, "mean_absolute_difference_as_percent_of_the_mean_size": 13.3, "mean_absolute_difference_in_changes_between_members_as_percent_of_their_mean_size": 10.8}, "RPBE against r²SCAN": {"on_each_member's_sign": {"agree": 3, "disagree": 0}, "on_each_pair's_order": {"agree": 2, "disagree": 0, "too_close_to_tell": 1}, "mean_difference": 0.0933, "mean_absolute_difference_as_percent_of_the_mean_size": 17.4, "mean_absolute_difference_in_changes_between_members_as_percent_of_their_mean_size": 12.1}}}, {"quantity": "the transverse magnetoresistance at 295 K, in 10 T and for a path of 10 nm, in %", "methods_and_checks": ["Plane-wave PAW DFT, on perfect crystals at zero pressure, some of which may really be disordered, or stable only at another pressure or temperature. The main method is r²SCAN. Every method takes the main one's 0 K lattice. The transport is semiclassical, and the scattering isn't calculated: all states are assumed to have equal paths. It's a mean over three axes at right angles, and has no lab check."], "members": [{"member": "Li2RhAl (F-43m)", "note": "In HSE06 the program warned of a possible lower state, with a gap or unpaired spins, though true metals can get that warning too. None was searched for.", "r²SCAN": 0.66, "PBEsol": 0.66, "LAK": 0.69, "HSE06": 0.71, "r²SCAN with spin–orbit coupling": 0.62}, {"member": "Li2RhGa (F-43m)", "note": "In HSE06 the program warned of a possible lower state, with a gap or unpaired spins, though true metals can get that warning too. None was searched for.", "r²SCAN": 0.59, "PBEsol": 0.6, "LAK": 0.61, "HSE06": 0.63, "r²SCAN with spin–orbit coupling": 0.56}, {"member": "Li2RhIn (F-43m)", "note": "In HSE06 the program warned of a possible lower state, with a gap or unpaired spins, though true metals can get that warning too. None was searched for.", "r²SCAN": 0.6, "PBEsol": 0.6, "LAK": 0.64, "HSE06": 0.65, "r²SCAN with spin–orbit coupling": 0.54}], "agreement": {"margin": 0.01, "all methods": {"on_each_member's_sign": {"agree": 3, "disagree": 0}, "on_each_pair's_order": {"agree": 2, "disagree": 1}}, "PBEsol against r²SCAN": {"on_each_member's_sign": {"agree": 3, "disagree": 0}, "on_each_pair's_order": {"agree": 2, "disagree": 0, "too_close_to_tell": 1}, "mean_difference": 0.00333, "mean_absolute_difference_as_percent_of_the_mean_size": 0.5, "mean_absolute_difference_in_changes_between_members_as_percent_of_their_mean_size": 14.3}, "LAK against r²SCAN": {"on_each_member's_sign": {"agree": 3, "disagree": 0}, "on_each_pair's_order": {"agree": 2, "disagree": 0, "too_close_to_tell": 1}, "mean_difference": 0.03, "mean_absolute_difference_as_percent_of_the_mean_size": 4.9, "mean_absolute_difference_in_changes_between_members_as_percent_of_their_mean_size": 28.6}, "HSE06 against r²SCAN": {"on_each_member's_sign": {"agree": 3, "disagree": 0}, "on_each_pair's_order": {"agree": 2, "disagree": 0, "too_close_to_tell": 1}, "mean_difference": 0.0467, "mean_absolute_difference_as_percent_of_the_mean_size": 7.6, "mean_absolute_difference_in_changes_between_members_as_percent_of_their_mean_size": 14.3}, "r²SCAN with spin–orbit coupling against r²SCAN": {"on_each_member's_sign": {"agree": 3, "disagree": 0}, "on_each_pair's_order": {"agree": 2, "disagree": 0, "too_close_to_tell": 1}, "mean_difference": -0.0433, "mean_absolute_difference_as_percent_of_the_mean_size": 7.0, "mean_absolute_difference_in_changes_between_members_as_percent_of_their_mean_size": 42.9}}}]}